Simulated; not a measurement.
{"formula": "Cs3Fe2Cl9", "space_group": "P6_3/mmc", "property": "a calculation that gave no result", "of": {"calculation": "magnetocrystalline anisotropy", "settings": {"functional": "r2SCAN", "self-consistent": false}}, "method": {"name": "magnetocrystalline anisotropy, for the crystal as relaxed in r²SCAN+U+rVV10 (U = 2.5 eV on Fe)", "program": "dft"}, "notes": ["The remaining notes are on the crystal's structure and ground state.", "In our tests on five chlorides and bromides, the gap in r²SCAN with a U was up to 1.5 eV too narrow.", "r²SCAN+U+rVV10 can choose the wrong magnetic order, or give one to a crystal that really has none."], "structure": {"cell": {"a": 7.195, "c": 17.697}, "sites": [["Cs", "2b", 0, 0, 0.25], ["Cs", "4f", "1/3", "2/3", 0.0816], ["Fe", "4f", "1/3", "2/3", 0.6545], ["Cl", "6h", 0.5154, 0.0308, 0.25], ["Cl", "12k", 0.1746, 0.3492, 0.5891]], "relaxed_in": "r²SCAN+U+rVV10 (U = 2.5 eV on Fe)", "starting_structure": "a measured one from the Crystallography Open Database"}, "ground_state": {"method": "r²SCAN+U+rVV10", "program": "dft", "energy_above_hull_meV_per_atom": 0, "magnetic_order": "antiferromagnetic"}, "notes_on_the_results": {"notes": ["The anisotropy is not settled, since the spins' response to spin–orbit coupling comes out unstable. An unstable response may be the method's fault, or the calculated collinear order may be no minimum."]}, "run_times": {"this_calculation": ["r²SCAN single point with force-theorem magnetic anisotropy, stopped by an error, 3 runs (56 atoms, 8 k-points, spin-polarised): 5.6 to 7.0 min each on 16 vCPUs (AMD EPYC), summing to 19 min."]}}